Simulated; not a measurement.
{"material": "amorphous Ni₈₀P₂₀", "nominal_atomic_percent": {"Ni": 80, "P": 20}, "how_its_cells_were_made": "The learned potential PET-MAD-S 1.6 cooled 6 melts of about 100 atoms (starting temperature 1500 to 1800 K) at 17 to 20 K/ps, with its pressure corrected to DFT's, to 45% of their starting temperature, and then to 300 K in a few ps. VASP, in r²SCAN at one k-point, with collinear spin from a ferromagnetic start, then relaxed each glass's atoms and volume at 0 K. So fast a quench leaves more disorder than a real glass has, and the composition may really crystallise or unmix.", "cell": "Number 1 of 6. One cell's values scatter about the glass's.", "atoms_in_the_cell": {"Ni": 80, "P": 20}, "structure": {"method": "A learned potential's quench, relaxed in r²SCAN by VASP.", "cubic_cell_side_angstrom": 10.252, "positions_angstrom": {"Ni": [[5.53, 7.95, 8.15], [0.35, 0.45, 3.78], [1.66, 8.79, 3.69], [3.19, 8.99, 9.3], [4.9, 9.5, 6.06], [7.45, 9.45, 8.95], [9.63, 2.6, 3.29], [7.84, 7.56, 3.38], [5.45, 6.42, 0.08], [7.14, 1.66, 8.75], [7.94, 1.86, 0.87], [2.17, 5.05, 9.08], [1.87, 2.18, 3.45], [5.02, 0.02, 3.2], [0.86, 1.9, 5.72], [6.38, 3.97, 1.44], [4.37, 5.72, 8.21], [0.75, 8.89, 8.16], [4.21, 2.31, 2.45], [0.09, 5.02, 3.28], [9.77, 8.89, 2.35], [0.25, 2.65, 10.05], [3.53, 7.86, 1.23], [2.3, 1.94, 1.04], [5.71, 8.02, 2.17], [7.92, 4.95, 3.4], [8.96, 1.31, 5.17], [5.06, 1.99, 7.43], [3.01, 0.41, 4.82], [8.96, 3.97, 1.34], [3.11, 2.52, 6.22], [0.85, 5.21, 0.85], [4.55, 5.77, 2.23], [7.25, 8.52, 6.32], [1.67, 9.32, 1.24], [8.88, 10.22, 7.09], [5.86, 6.4, 4.15], [4.07, 4.03, 0.19], [9.17, 3.79, 5.32], [6.03, 3.87, 8.88], [9.9, 8.65, 10.16], [7.34, 2.57, 3.91], [5.46, 2.02, 0.22], [8.15, 0.45, 2.92], [7.17, 2.44, 6.38], [7.53, 7.89, 0.54], [2.0, 6.62, 2.71], [1.54, 6.89, 5.26], [1.44, 4.1, 4.87], [6.4, 10.14, 0.99], [8.0, 4.59, 7.44], [3.45, 1.83, 9.23], [2.55, 5.09, 6.71], [1.55, 2.93, 7.99], [5.48, 4.08, 3.7], [4.95, 4.28, 6.14], [6.86, 0.29, 4.95], [8.36, 7.2, 8.3], [1.55, 0.49, 9.59], [2.62, 4.25, 2.37], [0.03, 0.9, 1.46], [9.99, 4.62, 8.9], [4.34, 6.96, 6.09], [3.92, 7.97, 3.92], [2.83, 0.19, 7.37], [9.15, 6.38, 5.37], [5.06, 1.88, 4.93], [0.88, 9.67, 5.91], [9.38, 2.51, 7.57], [0.45, 6.48, 7.57], [9.17, 6.46, 1.69], [3.95, 0.14, 0.85], [7.82, 5.43, 10.06], [6.62, 6.26, 6.36], [2.68, 7.44, 7.66], [9.11, 9.04, 4.73], [5.11, 0.09, 8.82], [1.65, 7.29, 9.92], [3.47, 5.54, 4.4], [9.36, 0.69, 9.35]], "P": [[3.53, 3.39, 4.32], [7.03, 4.41, 5.32], [8.5, 9.92, 0.86], [2.96, 5.82, 0.74], [6.08, 8.58, 4.33], [2.77, 0.3, 2.66], [6.58, 0.26, 7.15], [9.51, 8.13, 6.66], [6.86, 6.12, 1.88], [2.84, 8.66, 5.82], [0.66, 0.87, 7.65], [0.75, 3.25, 1.81], [0.37, 4.42, 6.78], [10.22, 7.19, 3.6], [8.32, 3.29, 9.48], [6.5, 5.99, 8.44], [5.22, 8.63, 10.23], [6.24, 1.72, 2.3], [9.82, 6.55, 9.83], [3.73, 3.65, 8.13]]}}, "density": {"method": "The volume that VASP's r²SCAN gave after the learned potential's quench.", "known_error": "Against 31 measured amorphous metals it was 3% high on average, and its root-mean-square error in a change was 9%.", "g_per_cm3": 8.19}}